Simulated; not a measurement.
{"formula": "TaPt3", "space_group": "P2_1/m", "property": "relaxed structure and ground state", "method": {"name": "OFR2", "program": "VASP 6.6.1", "in_general": "The crystal is relaxed with density functional theory in VASP, a plane-wave PAW code, using OFR2, a meta-GGA functional that takes the density's Laplacian in place of the orbitals' kinetic energy, with spin. DFT starts from a learned potential's guess (PET-MAD or PET-OMat) where that lies near the starting structure, and from the starting structure too where the guess goes far. A few collinear magnetic orders are tried wherever a moment survives, and the relaxation keeps the starting symmetry unless such an order lowers it. All this is at 0 K, for perfectly ordered crystals, without zero-point energy, spin–orbit coupling, a Hubbard U or long-range dispersion forces. VASP gives the energies, forces and stresses, and our own optimiser moves the atoms and the cell, with the stress corrected for the finite cutoff. In our tests 14 of 17 magnets with up to four atoms gave a result, for 4 to 38 core-hours each, and most larger ones hadn't after three hours on 16 CPUs. Its stress missed its energy's slope by enough to move the volumes of elemental H, Mn and Fe by 4 to 5%, and its forces on Zr were noisy by up to 0.08 eV/Å. Two elements that it doesn't take here converged in it to energies that seem too low by over 0.1 eV per atom, and a compound could do the same.", "caveats": ["In our tests this functional took one or more elements, which it isn't run on, to energies that seem too low by over 0.1 eV per atom. A compound could do the same."]}, "values": {"volume_Å3_per_atom": 15.42, "density_g_per_cm3": 20.63, "formation_energy_eV_per_atom": -0.742, "band_gap_eV": 0.0, "magnetic_order": "none"}, "structure": {"cell": {"a": 4.876, "b": 5.539, "c": 9.292, "beta": 100.62}, "sites": [["Ta", "2e", 0.1216, 0.25, 0.3775], ["Ta", "2e", 0.2876, 0.25, 0.8726], ["Pt", "2e", 0.7075, 0.25, 0.1281], ["Pt", "2e", 0.8924, 0.25, 0.6243], ["Pt", "4f", 0.2085, 0.0014, 0.1228], ["Pt", "4f", 0.38, -0.0011, 0.6258]], "relaxed_in": "OFR2", "starting_structure": "a measured one from the Crystallography Open Database", "before_relaxation": {"space_group": "P2_1/m", "cell": {"a": 4.869, "b": 5.537, "c": 9.267, "beta": 100.59}, "sites": [["Ta", "2e", 0.125, 0.25, 0.375], ["Ta", "2e", 0.2917, 0.25, 0.875], ["Pt", "2e", 0.7083, 0.25, 0.125], ["Pt", "2e", 0.875, 0.25, 0.625], ["Pt", "4f", 0.2083, 0, 0.125], ["Pt", "4f", 0.375, 0, 0.625]]}}, "measured": ["Measured at an unlisted temperature: a = 4.869 Å, b = 5.537 Å, c = 9.267 Å and β = 100.59° (Transactions of the Metallurgical Society of AIME 233, 855, 1965; COD 1523695). The relaxed volume is 0.4% larger. In the measured cell, the relaxed fractional coordinates put every atom within 0.09 Å of its measured place."], "notes_on_the_results": {"notes": ["Relaxed TaPt₃: space group P2_1/m, 16 atoms in the primitive cell, 15.42 Å³ per atom, 20.63 g/cm³", "Neighbours: Ta1 has 12 Pt at 2.73 to 2.84 Å [anticuboctahedron]. Ta2 has 12 Pt at 2.72 to 2.84 Å [cuboctahedron]. Pt1 has 8 Pt (2 at 2.77, 2 at 2.79 and 4 at 2.81 Å) and 4 Ta (2 at 2.77, 1 at 2.78 and 1 at 2.84 Å) [cuboctahedron]. Pt2 has 4 Ta (1 at 2.72, 1 at 2.73 and 2 at 2.77 Å) and 8 Pt at 2.75 to 2.86 Å [anticuboctahedron]. Pt3 has 8 Pt at 2.75 to 2.85 Å and 4 Ta at 2.79 to 2.84 Å [cuboctahedron]. Pt4 has 8 Pt at 2.75 to 2.86 Å and 4 Ta (2 at 2.79 and 2 at 2.80 Å) [anticuboctahedron]. The shortest Ta–Ta distance is 3.91 Å.", "Formation energy: −0.742 eV per atom, from bcc Ta (space group Im-3m) and fcc Pt (space group Fm-3m).", "Magnetism: no moments. No lower state came from starting with parallel spins.", "Band gap (OFR2): none, so it is a metal. The density of states at the Fermi level, averaged over about 0.1 eV, is 0.34 per eV per atom."]}, "run_times": {"this_calculation": ["The learned potential PET-MAD, first guess at the structure, which DFT may not use (16 atoms): 11 s on 4 vCPUs (AMD EPYC).", "VASP, OFR2 single point, 4 runs (16 atoms): from 3.7 min (108 k-points, light settings) to 18 min (24 k-points, spin-polarised, light settings) on 16 vCPUs, summing to 48 min.", "The learned potential PET-OMat, finite-difference Hessian to precondition DFT's relaxation (16 atoms): 9 s on 4 vCPUs (Intel Xeon).", "VASP, OFR2 relaxation (16 atoms, 90 k-points, 3 steps): 17 min on 32 vCPUs (AMD EPYC).", "VASP, OFR2 single point with band energies (16 atoms, 192 k-points, bands at 168 k-points): 14 min on 32 vCPUs (AMD EPYC).", "Together these used 29 vCPU-hours."]}}